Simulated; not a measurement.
{"formula": "BaY2O4", "space_group": "Pnma", "property": "surface energy and band edges", "of": {"face": "(1 0 1)", "termination": "Y, with BaO at 0.53 Å beneath it as cut"}, "method": {"name": "r²SCAN on a slab", "program": "dft"}, "notes": ["The cut breaks 14.5 Y–O (2.30 to 2.35 Å) and 10.9 Ba–O (2.88 to 2.92 Å) bonds per nm², for the two new faces together.", "The slab is bare and stoichiometric. A learned potential (PET-OMat) chose its cut and starting positions, from which r²SCAN relaxed it.", "The remaining notes are on the crystal's structure and ground state.", "The gap in r²SCAN is typically 20 to 30% too narrow, by our tests."], "caution": "Some of these results are doubtful; see the notes after them.", "values": {"surface_energy_J_per_m2": null, "ionisation_energy_eV": null, "electron_affinity_eV": null}, "structure": {"cell": {"a": 10.412, "b": 3.455, "c": 12.126}, "sites": [["Ba", "4c", 0.2468, 0.25, 0.149], ["Y", "4c", 0.0736, 0.25, 0.3888], ["Y", "4c", 0.078, 0.25, 0.8911], ["O", "4c", 0.0709, 0.25, 0.5742], ["O", "4c", 0.2906, 0.25, 0.8406], ["O", "4c", 0.384, 0.25, 0.5183], ["O", "4c", 0.4814, 0.25, 0.283]], "relaxed_in": "r²SCAN", "starting_structure": "a calculated one from the Materials Project", "slab": {"atoms": 56, "thickness_A": 15.8, "surface_cell": {"a": 3.46, "b": 15.98, "gamma": 90.0}}}, "ground_state": {"method": "r²SCAN", "program": "dft", "energy_above_hull_meV_per_atom": 0, "magnetic_order": "none"}, "notes_on_the_results": {"notes": ["More than 3.5 Å below the face, neighbouring atoms move 0.7 Å against each other as the slab relaxes, so it may no longer be a piece of this crystal. So its figures are unreliable, and none is given as a value.", "The remaining notes are on the crystal's structure and ground state.", "Learned potentials relaxed some other structures of this formula and put them higher, and DFT didn't calculate them, so one may still be lower."], "on_the_method": {"known_error": "None applies, since it gives no value."}}, "run_times": {"this_property": ["The learned potential PET-OMat, first guess at the structure, which DFT may not use (28 atoms): 9 s on 4 vCPUs (AMD EPYC).", "The learned potential PET-OMat, screening and relaxations of candidate slabs, 4 runs: from 57 s (at most 128 atoms, 1 face) to 9.9 min (at most 128 atoms, 13 faces) on 16 vCPUs, summing to 15 min.", "r²SCAN relaxation in a fixed cell, 5 runs (cell with vacuum): from 59 s (28 atoms, 10 k-points, 5 steps) to 24 min (112 atoms, 6 k-points, 6 steps) on 16 vCPUs, summing to 55 min.", "r²SCAN single point, 5 runs: from 17 s (28 atoms, 8 k-points, cell with vacuum) to 39 s (28 atoms, 12 k-points, cell with vacuum) on 4 vCPUs (AMD EPYC), summing to 2.1 min.", "r²SCAN single point, 6 runs: from 18 s (56 atoms, 18 k-points) to 5.7 min (84 atoms, 12 k-points, cell with vacuum) on 16 vCPUs, summing to 10 min.", "r²SCAN single point with band energies, 2 runs (cell with vacuum): 1.8 min (56 atoms, 12 k-points, bands at 23 k-points) and 13 min (112 atoms, 6 k-points, bands at 14 k-points) on 16 vCPUs.", "r²SCAN single point with band energies, 2 runs (28 atoms, bands at 1 k-point): 16 s (12 k-points) and 16 s (24 k-points) on 4 vCPUs (AMD EPYC).", "HSE06 single point, 3 runs: from 69 s (28 atoms, 12 k-points) to 11 min (56 atoms, 2 k-points, cell with vacuum) on 16 vCPUs, summing to 19 min.", "Together these used 31 vCPU-hours.", "These runs were for 4 cuts of its faces together."]}}